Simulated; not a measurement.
{"formula": "C3H2Cl3N3", "space_group": "P2_1/c", "property": "relaxed structure and formation energy", "method": {"name": "r²SCAN+rVV10", "program": "dft", "known_error": "On molecular and organic crystals with hydrogen in our tests, none with a Hubbard U, it put 14 formation energies 0.1 eV per atom below their measured enthalpies, and made volumes 5% too small, on average. Its competing phases and elements may have used any of our builds. Put on one zero, their energies agreed within 0.13 meV per atom in nine of ten, but about one magnetic run in fifty ended in another state."}, "notes": ["The hull is built from a list of measured and predicted phases of these elements, in the same method. Most of those were relaxed by a learned potential and then loosely by DFT, which in a few left the potential's cell as it was.", "The cohesive energy is relative to free atoms, and not to free molecules.", "An organic compound can lie far above the hull and still keep, since its bonds change only over high barriers.", "The groups are judged by their atoms' distances, and leave out bonds to metals.", "A label such as C1 counts that element's sites, in the structure's order.", "The formation energy is relative to graphite, H₂ molecules, N₂ molecules and Cl₂ molecules.", "Our list of phases has no other structure of this formula, so none was compared.", "In a crystal of molecules, the gap in r²SCAN+rVV10 was typically 35 to 45% narrower than by G₀W₀ in our tests."], "structure": {"cell": {"a": 5.442, "b": 6.612, "c": 18.139, "beta": 101.03}, "sites": [["C", "4e", 0.0233, 0.2123, 0.3996], ["C", "4e", 0.1915, 0.6904, 0.6567], ["C", "4e", 0.1992, 0.5973, 0.9373], ["H", "4e", 0.1697, 0.0148, 0.938], ["H", "4e", 0.3503, 0.2229, 0.9722], ["N", "4e", 0.0283, 0.0145, 0.3975], ["N", "4e", 0.1871, 0.1678, 0.9404], ["N", "4e", 0.3343, 0.7195, 0.9695], ["Cl", "4e", 0.069, 0.6428, 0.7396], ["Cl", "4e", 0.2882, 0.0422, 0.1224], ["Cl", "4e", 0.4495, 0.6446, 0.1786]], "relaxed_in": "r²SCAN+rVV10", "before_relaxation": {"source": "a measured one from the Crystallography Open Database", "space_group": "P2_1/c", "cell": {"a": 5.539, "b": 6.613, "c": 18.806, "beta": 101.94}, "sites": [["C", "4e", 0.0227, 0.2075, 0.3982], ["C", "4e", 0.1866, 0.6877, 0.6558], ["C", "4e", 0.1976, 0.5985, 0.9344], ["H", "4e", 0.1663, 0.0445, 0.9386], ["H", "4e", 0.3125, 0.2311, 0.9695], ["N", "4e", 0.0221, 0.0109, 0.3935], ["N", "4e", 0.1849, 0.1767, 0.94], ["N", "4e", 0.3348, 0.713, 0.9668], ["Cl", "4e", 0.0658, 0.6299, 0.7337], ["Cl", "4e", 0.2808, 0.0392, 0.1198], ["Cl", "4e", 0.4433, 0.6528, 0.1812]]}}, "values": {"formation_energy_eV_per_atom": -0.075, "energy_above_hull_meV_per_atom": 220, "cohesive_energy_eV_per_atom": 4.27, "band_gap_eV": 3.72, "gap_is_direct": false, "least_direct_gap_eV": 3.74, "density_g_per_cm3": 1.93, "volume_Å3_per_atom": 14.56, "magnetic_order": "none", "covalent_groups_of_non_metals_per_formula_unit": {"C3H2Cl3N3": 1}, "dimensions_of_bonding": 0, "is_polar": false, "nearest_neighbours_Å": {"H–N": 1.02, "C–N": 1.17, "C–C": 1.54, "C–Cl": 1.76}, "neighbours": {"C1": "2 N at 1.31 Å (127° apart) and 1 C at 1.54 Å", "C2": "1 C at 1.54 Å and 3 Cl (1 at 1.76, 1 at 1.78 and 1 at 1.79 Å)", "C3": "2 N at 1.17 and 1.29 Å (171° apart)", "H1": "1 N at 1.02 Å, facing 1 N at 2.18 Å (N–H···N 148°)", "H2": "1 N at 1.03 Å, facing 1 N at 1.87 Å (N–H···N 171°)", "N1": "2 C at 1.29 and 1.31 Å (125° apart)", "N2": "2 H at 1.02 and 1.03 Å (116° apart) and 1 C at 1.31 Å", "N3": "1 C at 1.17 Å", "Cl1, Cl2 and Cl3": "1 C at 1.76 to 1.79 Å"}, "lowest_mixture_of_other_formulas": [{"formula": "C2Cl6", "space_group": "Pnma", "share_of_atoms": 0.303, "formation_energy_eV_per_atom": -0.301, "structure_is_from": "the Materials Project"}, {"formula": "NH4Cl", "space_group": "P-43m", "share_of_atoms": 0.273, "formation_energy_eV_per_atom": -0.706, "structure_is_from": "the Materials Project"}, {"formula": "N2", "space_group": "P4_2/mnm", "share_of_atoms": 0.227, "formation_energy_eV_per_atom": -0.047, "structure_is_from": "the Materials Project"}, {"formula": "C", "share_of_atoms": 0.197}], "energy_above_that_mixture_meV_per_atom": 220}, "measured": ["Measured at 173 K: a = 5.539 Å, b = 6.613 Å, c = 18.806 Å and β = 101.94° (Baker and Boeré, Acta Crystallographica E, 2009; COD 2223224). The relaxed volume is 4.9% smaller. In the measured cell, the relaxed fractional coordinates put every atom but H within 0.14 Å of its measured place, and every H within 0.22 Å. A measured place of H is often rough, above all where it was found with X-rays, which hardly see H and put it too near the atom that it is bonded to.", "Measured: volume 15.32 Å³/atom (173 K, diffraction)."], "notes_on_the_results": {"notes": ["DFT reaches this structure both by itself and after a learned potential has taken the relaxation's first steps. No distortion of lower symmetry was looked for, except any that an order of spins or orbitals brings, so the crystal may be unstable against one.", "The strongest bonds, judged by their lengths, form separate C₃H₂N₃Cl₃ groups, and the shortest contact between those is H–N at 1.87 Å. Between atoms other than H it is N–N at 2.90 Å.", "The relaxed crystal is itself among the listed phases, and the Materials Project or the COD lists a sample in its space group.", "No moments survive from a start with parallel spins.", "The band gap is indirect, from a point near k = (0, 0.47, 0) to a point near k = (0, 0.27, 0). At their nearest, the two edges' k-points lie 0.19 Å⁻¹ apart. The least direct gap lies at a point near k = (0, 0.35, 0). Here k is in the reciprocal axes of the conventional cell."]}, "run_times": {"relaxation_and_ground_state": ["The learned potential PET-MAD, first guess at the structure, which DFT may not use (44 atoms): 35 s on 4 vCPUs (AMD EPYC).", "r²SCAN+rVV10 single point, 2 runs (44 atoms, spin-polarised): 12 s (12 k-points) and 17 s (16 k-points) on 16 vCPUs.", "r²SCAN+rVV10 relaxation, 5 runs (44 atoms): from 11 s (16 k-points, 2 steps) to 30 s (12 k-points, 13 steps) on 16 vCPUs, summing to 84 s.", "r²SCAN+rVV10 single point with band energies, 3 runs (44 atoms, 16 k-points): from 7 s (bands at 9 k-points) to 19 s (bands at 57 k-points) on 16 vCPUs (AMD EPYC), summing to 38 s.", "Together these used 43 vCPU-minutes."]}}